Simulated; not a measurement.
{"formula": "Y3PdGe2", "space_group": "Pnma", "property": "Bader charges", "method": {"name": "r²SCAN, with Bader's analysis of the density", "program": "our DFT code", "known_error": "In our tests on over 100 crystals, our DFT code's and VASP's mean charges of an element differed by 0.01 e in the median, and by about 0.3 e at most, in perchlorates, where our DFT code's match a calculation with all the electrons."}, "notes": ["Sites are numbered by element in the order of the structure's list, and are given only where an element's atoms differ by 0.05 e or more.", "A Bader charge is not an oxidation state: in a salt it's usually smaller, and in an alloy it also counts how the atoms share the space.", "Our own script averages the atoms' charges, and gives any maximum of the density on a bond between two like atoms of a non-metal or metalloid to those atoms.", "Electrons between the atoms, as in an electride, count as an atom's unless the density has a maximum there."], "caution": "The crystal's structure or ground state is in some doubt; see the notes after the results.", "structure": {"cell": {"a": 11.564, "b": 4.277, "c": 11.343}, "sites": [["Y", "4c", 0.055, 0.25, 0.1277], ["Y", "4c", 0.2188, 0.25, 0.805], ["Y", "4c", 0.3769, 0.25, 0.0591], ["Pd", "4c", 0.1271, 0.25, 0.3724], ["Ge", "4c", 0.3137, 0.25, 0.502], ["Ge", "4c", 0.4898, 0.25, 0.8111]], "relaxed_in": "r²SCAN", "starting_structure": "a calculated one from the Alexandria database"}, "values": {"mean_charges_e": {"Y": 1.6, "Pd": -1.34, "Ge": -1.74}, "charges_of_unlike_sites_e": {"Y1": 1.65, "Y2": 1.59, "Y3": 1.57, "Ge1": -1.91, "Ge2": -1.56}, "mean_basin_volumes_Å3": {"Y": 17.5, "Pd": 24.2, "Ge": 31.7}}, "ground_state": {"method": "r²SCAN", "program": "our DFT code", "energy_above_hull_meV_per_atom": 17, "magnetic_order": "ferromagnetic", "kind_of_order_is_decided_in_this_method": false}, "notes_on_the_results": {"notes": ["The remaining notes are on the crystal's structure and ground state.", "The magnetic order is undecided, since a rougher run with opposed spins, which are slight within the atomic spheres, ended near or below parallel spins and wasn't followed up. DFT often gives a metal weak moments that the real one lacks, so this one's may not be real."]}, "run_times": {"this_property": ["Our DFT code, r²SCAN single point with Bader charges (24 atoms, 144 k-points, spin-polarised): 68 s on 16 vCPUs (AMD EPYC)."]}}